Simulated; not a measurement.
{"formula": "MgMnB4", "space_group": "Cmmm", "property": "altermagnetism and spin splitting", "method": {"name": "r²SCAN", "program": "dft", "known_error": "Its classing of a given order agreed with a second analysis for all 137 antiferromagnets in our tests, so it is as sure as the calculated order and structure."}, "notes": ["These values belong to the calculated collinear order, which may well not be the real one, and another order would have others.", "In the calculated order, spins are opposed in all of the Mn–Mn pairs at 2.47 Å and in none at 3.20 Å. The real crystal's pattern can be another.", "The remaining notes are on the crystal's structure and ground state.", "r²SCAN can give a metal moments that are too large, or that the real one lacks, and can choose the wrong order."], "caution": "The crystal's structure or ground state is in some doubt; see the notes after the results.", "structure": {"cell": {"a": 7.128, "b": 9.15, "c": 3.201}, "sites": [["Mg", "4i", 0, 0.1962, 0], ["Mn", "4g", 0.3265, 0, 0], ["B", "4h", 0.1234, 0, 0.5], ["B", "4j", 0, 0.406, 0.5], ["B", "8q", 0.2245, 0.3412, 0.5]], "relaxed_in": "r²SCAN", "starting_structure": "a calculated one, made by putting other elements into a structure from the Materials Project or the Crystallography Open Database and relaxing it with the learned potential PET-OMat"}, "values": {"is_altermagnet": false, "largest_spin_moment_within_a_sphere_μB": 1.71}, "ground_state": {"method": "r²SCAN", "program": "dft", "energy_above_hull_meV_per_atom": 7, "magnetic_order": "antiferromagnetic"}, "notes_on_the_results": {"notes": ["It isn't an altermagnet, since an inversion takes one spin's atoms to the other's, which makes the two spins' bands the same at every k-point. None of the orders that were searched is one.", "The remaining notes are on the crystal's structure and ground state.", "The crystal lies 7 meV per atom above another structure of this formula, one from OQMD in space group Pbam."]}}